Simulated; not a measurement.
{"formula": "TaSe3", "space_group": "P2_1/m", "property": "plasma frequency and Fermi velocity", "method": {"name": "r²SCAN+rVV10", "program": "The DFT code and BoltzTraP2 26.3.1", "known_error": "In our tests on 28 metals, its plasma frequencies missed the measured ones by 13% in the median and were mostly too high, most of all in the magnets Fe and FeSn, at 1.7 and 2.6 times the measured."}, "notes": ["BoltzTraP2 interpolated the bands from 2420 irreducible k-points. The sums over the Fermi surface are at 300 K, without spin–orbit coupling. The plasma frequency is Drude's, unscreened. All electrons are taken to have one mean free path λ, which isn't calculated. Correlations that make electrons heavier are left out.", "The remaining notes are on the crystal's structure and ground state.", "A crystal with this formula and space group has been made, but this one began from another, predicted structure, and needn't have the same arrangement of atoms."], "values": {"plasma_frequency_eV": 4.86, "rms_fermi_velocity_1e5_m_per_s": 9.09, "resistivity_times_mean_free_path_1e-16_ohm_m2": 21.1, "lowest_plasma_frequency_eV": 1.18, "highest_plasma_frequency_eV": 7.67, "resistivity_times_mean_free_path_along_best_axis_1e-16_ohm_m2": 10.1, "resistivity_times_mean_free_path_along_worst_axis_1e-16_ohm_m2": 169}, "structure": {"cell": {"a": 5.335, "b": 3.472, "c": 9.299, "beta": 97.97}, "sites": [["Ta", "2e", 0.2091, 0.25, 0.3313], ["Se", "2e", 0.0745, 0.25, 0.8285], ["Se", "2e", 0.5847, 0.25, 0.8291], ["Se", "2e", 0.7387, 0.25, 0.4533]], "relaxed_in": "r²SCAN+rVV10", "starting_structure": "a calculated one from the Alexandria database"}, "ground_state": {"method": "r²SCAN+rVV10", "program": "dft", "energy_above_hull_meV_per_atom": 40, "magnetic_order": "none"}, "notes_on_the_results": {"notes": ["The plasma frequency is 7.67 eV along a, 3.25 along b and 1.18 normal to the ab plane, with a root mean square of 4.86. On their own k-mesh, these sums have 0.23 states per eV and atom at the Fermi level.", "The resistivity times λ is 10.1 × 10⁻¹⁶ Ω m² along a, 27.1 along b and 169 normal to the ab plane, with a harmonic mean of 21.1.", "The remaining notes are on the crystal's structure and ground state.", "The crystal lies 40 meV per atom above another structure of this formula, one from the Materials Project in space group P2_1/m too but with its atoms arranged differently."]}, "run_times": {"this_property": ["r²SCAN+rVV10 single point with band energies, 8 runs (8 atoms, 288 k-points): from 11 s (bands at 126 k-points) to 26 s (bands at 1,210 k-points) on 16 vCPUs (AMD EPYC), summing to 2.1 min.", "BoltzTraP2, band interpolation and Boltzmann transport, 4 runs (8 atoms, 4 bands): from 4 s (126 irreducible k-points) to 30 s (2,420 irreducible k-points) on 4 vCPUs (AMD EPYC), summing to 46 s.", "Together these used 36 vCPU-minutes."]}}